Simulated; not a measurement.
{"formula": "MgSiN2", "space_group": "Pna2_1", "property": "doping limits", "method": {"name": "r²SCAN supercells of the charged native defects, at one k-point, corrected for their size, and set against HSE06's band edges", "program": "VASP 6.6.1, with our DFT code for the band edges and the permittivity, and pydefect 0.10.1 for the correction", "known_error": "Where two crystals' limits differed by 0.75 eV or more, the one with the lower value had reached the higher measured carrier density in 26 of 26 p-type pairs, mostly against three oxides, and 36 of 47 n-type ones, and in wide gaps the limits can be too hopeful by 0.7 eV or more."}, "notes": ["The limits are from vacancies of Mg, Si and N; interstitial Mg, Si and N; the antisites N on Mg, N on Si, Mg on N, Si on N, Si on Mg and Mg on Si. Net charges are in brackets, with any spin. With its electrons paired, each is taken at its usual charges, or, if it has none, at growing charges of both signs, up to one that is too great for it, and beyond 4 only as far as its ions' full charges lead. Unpaired electrons are tried where one of those states has a level for them. A listed state needn't be the defect's stable one anywhere in the gap, and at a high charge may include carriers that the host traps beside it. The supercell has 64 atoms, and its images lie 9.7 Å apart. There, at one mean-value k-point, away from Γ, VASP relaxed 138 defect structures with PBEsol, and then, with r²SCAN, each defect's best at each charge that it held. A relaxation stops, often at its first step in the second functional, once it is predicted to gain under 4 meV more in the first or 8 meV in the second, and that gain is counted. One that runs out of steps may have up to 50 meV left. The size correction (after Kumagai and Oba) uses a static permittivity of 7.5 to 9.3 by axis.", "A limit is the Fermi level at which the first of these native defects costs nothing, and says nothing of whether a dopant dissolves or is shallow.", "The remaining notes are on the crystal's structure and ground state.", "The gap in r²SCAN is typically 20 to 30% too narrow, by our tests."], "caution": "The crystal's structure or ground state is in some doubt; see the notes after the results.", "values": {"host_band_gap_eV": 5.53, "p_type_limit_above_valence_band_eV": 0.63, "n_type_limit_below_conduction_band_eV": 0.77, "growth_for_these_limits": "the best for each doping"}, "structure": {"cell": {"a": 5.271, "b": 6.454, "c": 4.985}, "sites": [["Mg", "4a", 0.0846, 0.1228, 0], ["Si", "4a", 0.0701, 0.6255, 0.0124], ["N", "4a", 0.0484, 0.5953, 0.3594], ["N", "4a", 0.1094, 0.1557, 0.423]], "relaxed_in": "r²SCAN", "starting_structure": "a calculated one from the Materials Project"}, "ground_state": {"method": "r²SCAN", "program": "our DFT code", "energy_above_hull_meV_per_atom": 0, "magnetic_order": "none"}, "notes_on_the_results": {"notes": ["Aligned by the mean electrostatic potential, HSE06's valence-band top lies 0.67 eV below r²SCAN's, and its conduction-band bottom 0.09 eV above r²SCAN's, whose gap is 4.78 eV with the supercell's settings. The chemical potentials are bounded by the crystal's competing phases, calculated in our DFT code with r²SCAN at 0 K, and by N₂ at 1000 K and 1 bar, with free energies from CODATA and the NIST-JANAF tables. Any lower form of its own formula is ignored.", "p-type limit: 0.63 eV, counted from the valence-band top into the gap. With the Fermi level there, Si on Mg (2+) costs nothing. This is in the growth that favours p-type doping most, with chemical potentials, counted from the elements at 0 K, of −0.85 eV for Mg, −2.57 eV for Si and −1.03 eV for N, in equilibrium with N₂ gas at 1000 K and 1 bar and solid Mg₃N₂ from the Materials Project.", "In that growth, with the Fermi level at the valence-band top, the formation energies, in the order in which the donors would pin it, are −1.25 eV for Si on Mg (2+), −0.64 eV for interstitial Mg (2+), −0.40 eV for the N vacancy (3+), 0.41 eV for Mg on N (4+, spin 1/2), 0.21 eV for the N vacancy (2+, spin 1/2), 0.39 eV for Mg on N (3+), 1.65 eV for Mg on N (5+), 2.02 eV for interstitial Si (4+), 3.18 eV for Si on N (6+, spin 1/2), 4.35 eV for Si on N (7+), 3.97 eV for Si on N (5+), 2.81 eV for interstitial Si (3+, spin 1/2), 1.03 eV for the N vacancy (+), 3.36 eV for interstitial N (3+), 4.95 eV for Si on N (4+, spin 1/2), 3.12 eV for interstitial N (2+, spin 1/2), 3.29 eV for Mg on N (2+, spin 1/2), 6.96 eV for N on Mg (4+, spin 1/2), 5.29 eV for Si on N (3+), 6.57 eV for N on Mg (3+), 2.83 eV for Si on Mg (+, spin 1/2), 6.04 eV for Si on N (2+, spin 1/2), 6.74 eV for N on Mg (2+, spin 1/2), 4.03 eV for interstitial N (+), 6.27 eV for N on Si (+), 6.70 eV for Mg on N (+), 6.93 eV for N on Mg (+) and 7.48 eV for Si on N (+). Where a defect costs more at a greater charge, by these energies it never takes that charge with the Fermi level in the gap. Si on Mg (2+) has 4 N at 1.80 to 1.85 Å, where Mg had 4 N at 2.07 to 2.12 Å.", "n-type limit: 0.77 eV, counted from the conduction-band bottom into the gap. With the Fermi level there, the Mg vacancy (2−) and Mg on Si (2−) cost nothing. This is in the growth that favours n-type doping most, with chemical potentials, counted from the elements at 0 K, of −0.36 eV for Mg, 0.00 eV for Si and −2.56 eV for N, in equilibrium with elemental Si.", "In that growth, with the Fermi level at the conduction-band bottom, the formation energies, in the order in which the acceptors would pin it, are −1.54 eV for the Mg vacancy (2−), −1.54 eV for Mg on Si (2−), 1.74 eV for the Si vacancy (4−), 2.74 eV for N on Mg (5−), 3.23 eV for N on Mg (4−, spin 1/2), 3.54 eV for the N vacancy (4−, spin 1/2), 2.73 eV for the N vacancy (3−), 2.93 eV for the Si vacancy (3−, spin 1/2), 2.07 eV for the N vacancy (2−, spin 1/2), 3.32 eV for interstitial N (3−), 3.55 eV for N on Mg (3−), 8.38 eV for N on Si (7−), 3.81 eV for Si on N (3−), 7.83 eV for N on Si (6−, spin 1/2), 5.76 eV for N on Si (4−, spin 1/2), 7.22 eV for N on Si (5−), 3.10 eV for Si on N (2−, spin 1/2), 2.09 eV for the N vacancy (−), 2.11 eV for Mg on Si (−, spin 1/2), 4.41 eV for interstitial N (2−, spin 1/2), 8.90 eV for Mg on N (4−, spin 1/2), 2.25 eV for the Mg vacancy (−, spin 1/2), 4.93 eV for N on Mg (2−, spin 1/2), 2.60 eV for Si on N (−), 7.96 eV for N on Si (3−), 7.99 eV for Mg on N (3−), 7.71 eV for Mg on N (2−, spin 1/2), 4.10 eV for interstitial N (−), 8.29 eV for N on Si (2−, spin 1/2), 6.95 eV for N on Mg (−, spin 1), 8.05 eV for Mg on N (−) and 10.11 eV for N on Si (−). Where a defect costs more at a greater charge, by these energies it never takes that charge with the Fermi level in the gap. Around the Mg vacancy (2−), its 4 nearest N (at first 2.07 to 2.12 Å away) move about 0.15 Å outwards.", "HSE06 often falls short in a gap this wide. DD-RSH-CAM, a hybrid whose exact exchange follows the crystal's screening in r²SCAN, puts the band edges 6.4 eV apart, by our DFT code and without spin–orbit coupling. With its edges in place of HSE06's, the same defects would give a p-type limit of 1.30 eV and an n-type limit of 1.01 eV. In our tests on four oxides and nitrides, published n-type limits lay within about 0.2 eV of DD-RSH-CAM's, and three p-type ones between the two hybrids'.", "N on Si (3+) and N on Si (2+) are left out, since each doesn't hold that charge here, and takes electrons from the valence band or from distant atoms. Whether a defect holds a charge was tested only in PBEsol or r²SCAN, so a state that is left out might be held with the Fermi level between r²SCAN's band edge and HSE06's. The p-type limit lies beyond r²SCAN's own band edge, so such a state could pin the Fermi level sooner.", "The remaining notes are on the crystal's structure and ground state.", "Learned potentials relaxed some other structures of this formula and put them higher, and DFT didn't calculate them, so one may still be lower."]}, "run_times": {"this_property": ["Our DFT code, r²SCAN single point (16 atoms, 72 k-points): 8 s on 4 vCPUs (Intel Xeon).", "Our DFT code, HSE06 single point with band energies (16 atoms, 36 k-points, bands at 1 k-point): 19 s on 16 vCPUs (AMD EPYC).", "Our DFT code, r²SCAN single point with band energies (16 atoms, 108 k-points, bands at 4 k-points): 9 s on 4 vCPUs (AMD EPYC).", "Our DFT code, r²SCAN DFPT Γ-point phonons, permittivity and Born charges with their ground state (16 atoms, 72 k-points, 288-point k-mesh for the field's response in a reduced basis): 4.5 min on 16 vCPUs (AMD EPYC).", "pydefect, finite-size charge corrections, 199 runs: 1 to 4 s each on 4 vCPUs, summing to 7.1 min.", "Our DFT code, r²SCAN DFPT permittivity and Born charges with their ground state (16 atoms, 72 k-points, 288-point k-mesh for the field's response in a reduced basis): 45 s on 16 vCPUs (AMD EPYC).", "Our DFT code, RPA@r²SCAN dielectric matrix at one q-point with its ground state (16 atoms, 4 k-points, 707 empty bands, 150 eV screening cutoff): 16 s on 16 vCPUs (AMD EPYC).", "Our DFT code, DD-RSH-CAM single point (16 atoms, 36 k-points): 29 s on 16 vCPUs (Intel Xeon).", "Our DFT code, DD-RSH-CAM's screened stand-in single point with band energies (16 atoms, 36 k-points, bands at 1 k-point): 26 s on 16 vCPUs (Intel Xeon).", "Its runs, timed or not, include those on the perfect crystal, and any on an element, but not those behind its hull of competing phases."]}}